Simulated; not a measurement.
{"formula": "ScIr2Si", "space_group": "Cmcm", "property": "plasma frequency and Fermi velocity", "method": {"name": "r²SCAN", "program": "The DFT code and BoltzTraP2 26.3.1", "known_error": "In our tests on 28 metals, its plasma frequencies missed the measured ones by 13% in the median and were mostly too high, most of all in the magnets Fe and FeSn, at 1.7 and 2.6 times the measured."}, "notes": ["BoltzTraP2 interpolated the bands from 283 irreducible k-points. The sums over the Fermi surface are at 300 K, without spin–orbit coupling. The plasma frequency is Drude's, unscreened. All electrons are taken to have one mean free path λ, which isn't calculated. Correlations that make electrons heavier are left out."], "caution": "The crystal's structure or ground state is in some doubt; see the notes after the results.", "structure": {"cell": {"a": 3.688, "b": 9.632, "c": 6.879}, "sites": [["Sc", "4c", 0, 0.0578, 0.25], ["Ir", "8f", 0, 0.3618, 0.0456], ["Si", "4c", 0, 0.7765, 0.25]], "relaxed_in": "r²SCAN", "starting_structure": "a calculated one from the Alexandria database"}, "values": {"plasma_frequency_eV": 3.85, "rms_fermi_velocity_1e5_m_per_s": 3.73, "resistivity_times_mean_free_path_1e-16_ohm_m2": 13.5, "lowest_plasma_frequency_eV": 2.69, "highest_plasma_frequency_eV": 4.63, "resistivity_times_mean_free_path_along_best_axis_1e-16_ohm_m2": 10.8, "resistivity_times_mean_free_path_along_worst_axis_1e-16_ohm_m2": 22.4}, "ground_state": {"method": "r²SCAN", "program": "dft", "energy_above_hull_meV_per_atom": 123, "magnetic_order": "none"}, "notes_on_the_results": {"notes": ["The plasma frequency is 4.63 eV along a, 3.99 along c and 2.69 along b, with a root mean square of 3.85. On their own k-mesh, these sums have 0.62 states per eV and atom at the Fermi level.", "The resistivity times λ is 10.8 × 10⁻¹⁶ Ω m² along a, 11.7 along c and 22.4 along b, with a harmonic mean of 13.5.", "The remaining notes are on the crystal's structure and ground state.", "Started from a learned potential's guess instead, DFT relaxes the crystal into another form, with space group Cmcm and 14.99 Å³ per atom, which is 22 meV per atom lower, and which the energy above the hull doesn't count."]}, "run_times": {"this_property": ["r²SCAN single point with band energies (8 atoms, 384 k-points, bands at 120 k-points): 24 s on 4 vCPUs (Intel Xeon).", "r²SCAN single point with band energies, 2 runs (8 atoms, 384 k-points): 10 s (bands at 320 k-points) and 18 s (bands at 283 k-points) on 16 vCPUs (Intel Xeon).", "BoltzTraP2, band interpolation and Boltzmann transport, 2 runs (8 atoms, 6 bands): 4 s (120 irreducible k-points) and 5 s (283 irreducible k-points) on 4 vCPUs (AMD EPYC).", "Together these used 9.7 vCPU-minutes."]}}